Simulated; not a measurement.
{"property": "adsorption energy", "adsorbate": "SiH3(NiPr2)", "adsorbate_name": "(diisopropylamino)silane", "adsorbate_formula": "C6H17NSi", "surface": "bare monoclinic ZrO₂(-111)", "series": ["Adsorption of the monoaminosilanes on bare monoclinic ZrO₂(-111), changing the amino group", "Adsorption of SiH3(NiPr2) on bare oxides, changing the oxide", "Adsorption of SiH3(NiPr2) on monoclinic ZrO₂(-111), changing how the surface is ended"], "definition": "The energy of the slab with one adsorbate, less those of the relaxed clean slab and the free adsorbate, so that a negative one means binding. It has no zero-point, thermal or spin–orbit term.", "method": "Plane-wave PAW DFT, with a dipole correction and Gaussian smearing of 0.01 eV, extrapolated to none. r²SCAN+rVV10 relaxed the slabs at a cutoff of 570 eV with the Γ point. rev-vdW-DF2, RPBE-D3, HSE06-D3 and ωB97M-V are self-consistent single points on those structures, at 510 eV (570 for ωB97M-V). D3 is the dftd3 library's, with zero damping for RPBE and Becke–Johnson damping for HSE06. The free adsorbate is in a box, at Γ, relaxed from a conformer that the learned potential OrbMol chose. The DFT code's cutoffs are the middle of a smooth edge, and its single points have its search for lower electronic states. The slab's runs have no spin, and that with the adsorbate was tested for a magnetic state.", "slab": "The slab was cut from the bulk crystal, with 3 trilayers, of which the lowest is held. Its back is bare and relaxed. Its cell has 72 O and 36 Zr, and one adsorbate on one side, which is 0.75 per nm².", "search": "The learned potential PET-MAD with D3 and another learned potential proposed poses from 240 starts and 48 further moves. DFT took a few steps in 10 trials, and went on to relax 4. The search was for the whole molecule, and didn't look for its reactions, whose products may lie much lower. Starts were put in contact, so a barrier may lie between the gas and a structure here.", "known_errors": "Against 25 measured energies of small molecules on bare MgO, TiO₂ and ZnO, r²SCAN+rVV10 passed our check. It missed them by 0.12 eV on average (20% of their mean), always binding too strongly, and changes between like cases by 0.08 eV (23%). The other methods' errors in the energies were 9% in rev-vdW-DF2, 17% in RPBE-D3, 24% in HSE06-D3 and 19% in ωB97M-V. None of those adsorbates had Si, so this case counts as unchecked. In 76 adsorptions of molecules on silicon and, less often, its oxide and nitride, mostly weak ones, the mean differences from our values corrected to CCSD(T) were 8% (0.05 eV) for r²SCAN+rVV10, 10% for rev-vdW-DF2, 12% for ωB97M-V, 15% for RPBE-D3 and 17% for HSE06-D3. In 70 random cases, two searches that were at least as thorough as this one differed by over 0.05 eV in five (by up to 1.2 eV, or about 50%), and in a sixth only one of them found a minimum with the molecule whole. So a lower structure is missed in a few per cent or more. In 25 cases, 1.3 to 2 times the area moved the energy by 0.02 eV on average (1%), and 0.19 at most. In 27 cases on nine crystalline faces, a slab half as thick again moved it by 0.01 eV on average (1%) and 0.08 at most, but on rutile TiO₂(110) the thickness moved it by up to 0.3 eV (12%).", "adsorption_energy_eV": {"r²SCAN+rVV10": -1.26, "rev-vdW-DF2": -0.87, "RPBE-D3": -0.86, "HSE06-D3": -1.58, "ωB97M-V": -1.35}, "agreement": "The 5 functionals agree on the sign. They span 0.72 eV, or 57% of r²SCAN+rVV10's value.", "log10_of_the_desorption_rate_per_s": {"about": "Only an estimate, which takes the binding energy for the barrier. Its prefactor of 1e16 per second is assumed, and could be off by two or three powers of ten. Each 0.1 eV of error in the energy is about another, and r²SCAN+rVV10 mostly binds too strongly, so the true rate is probably higher, and may lie outside the range. A reaction may come first.", "150 °C": {"r²SCAN+rVV10": 1, "range_over_the_functionals": [-3, 6]}, "300 °C": {"r²SCAN+rVV10": 5, "range_over_the_functionals": [2, 8]}}, "in_r²SCAN+rVV10": {"geometry": {"about": "A bond here is a distance within 0.4 Å of the sum of two covalent radii, or 0.3 Å with H.", "binding": "Its Si is bonded to 1 O of the surface; 2 of its H are each bonded to 1 Zr of the surface.", "bonds_to_the_surface": {"adsorbate Si (which had bonds to 3 H and 1 N) to surface O (which had bonds to 3 Zr)": {"ang": [1.71], "bond_index_ICOBI": [0.6]}, "adsorbate H (which had bonds to 1 Si) to surface Zr (which had bonds to 6 O)": {"ang": [2.07, 2.18], "bond_index_ICOBI": [0.28, 0.19]}}, "height_of_its_lowest_Si_over_the_outermost_O_ang": 1.15, "its_most_changed_bonds_free_and_adsorbed_ang": {"Si–H": [[1.484, 1.641], [1.485, 1.626], [1.495, 1.483]], "Si–N": [[1.715, 1.76]], "C–N": [[1.471, 1.504], [1.469, 1.495]]}, "largest_move_in_the_slab_but_for_H_ang": {"O": 0.18}, "shortest_distance_to_its_periodic_images_ang": 6.57}, "parts_of_the_energy_eV": {"straining_the_slab": 0.57, "straining_the_adsorbate": 1.96, "joining_the_two_in_those_shapes": -3.79}, "rVV10's_term_within_the_whole_eV": -0.66, "bader_charges_e": {"net_on_the_adsorbate's_atoms": 0.18, "at_its_closest_bonds_before_and_after": {"adsorbate Si (which had bonds to 3 H and 1 N)": [2.9, 3.02], "surface O (which had bonds to 3 Zr)": [-1.36, -1.54], "adsorbate H (which had bonds to 1 Si)": [-0.7, -0.69], "surface Zr (which had bonds to 6 O)": [2.65, 2.62]}}, "dipole_of_the_free_adsorbate_debye": 1.41, "shift_of_the_vacuum_level_on_adsorption_eV": -0.23, "other_relaxed_structures": [{"binding": "Its Si is bonded to 1 O of the surface; its N is bonded to 1 Zr of the surface; 1 of its H is bonded to 1 Zr of the surface.", "closest_bonds": ["adsorbate Si (which had bonds to 3 H and 1 N) to surface O (which had bonds to 2 Zr), 1.79 Å", "adsorbate N (which had bonds to 2 C and 1 Si) to surface Zr (which had bonds to 6 O), 2.52 Å"], "energy_from_the_same_zero_eV": -1.24}], "structure": {"about": "In Å, from the slab's nearest atom, with z along the outward normal.", "cell_ang": [[11.97, 0.0, 0.0], [-4.981, 11.115, 0.0], [0.0, 0.0, 30.0]], "adsorbate": ["Si 0.10 0.00 1.71", "H 1.27 -0.03 2.62", "H 0.27 1.62 1.55", "H 0.15 -1.62 1.58", "C -3.72 -0.90 2.95", "C -2.22 -1.10 2.75", "C -1.61 -1.75 3.99", "N -1.53 0.16 2.35", "C -1.76 1.28 3.33", "C -0.57 1.61 4.24", "C -2.28 2.53 2.64", "H -3.97 -0.42 3.90", "H -4.15 -0.30 2.14", "H -4.21 -1.88 2.94", "H -2.11 -1.79 1.92", "H -1.74 -1.11 4.87", "H -0.55 -1.94 3.86", "H -2.10 -2.70 4.19", "H -2.56 0.92 3.99", "H 0.24 2.08 3.69", "H -0.18 0.72 4.73", "H -0.90 2.31 5.01", "H -3.16 2.32 2.04", "H -2.55 3.30 3.37", "H -1.52 2.96 1.99"], "nearest_atoms_of_the_slab": ["O 0.00 0.00 0.00", "Zr 1.10 2.07 -0.29", "Zr 0.46 -2.16 -0.51", "O -3.76 -2.70 0.54", "O -3.98 -0.09 -0.38", "O -0.08 3.92 0.10", "O 2.64 1.10 0.56", "O -3.21 2.25 -0.63", "O -0.79 -3.70 0.12", "O -3.06 4.72 0.57", "Zr -1.96 3.92 -0.87", "O -6.42 0.12 0.12", "Zr -5.28 -1.78 -0.35", "O 2.48 -1.49 -0.50", "Zr -2.08 0.46 -0.79", "O -1.58 -1.56 -1.29", "O -0.82 2.01 -1.50", "Zr -2.64 -3.50 -0.88", "O 1.69 -3.85 -0.37", "Zr -5.24 1.67 -0.60", "O 2.38 3.68 -0.31", "O -5.82 3.73 0.05", "O 1.99 1.16 -1.91"]}}, "orbital_levels_from_the_vacuum_eV": {"about": "A thin slab's edges differ from a thick crystal's, and may be those of either face. An empty level within 1.2 eV of the vacuum is left out.", "r²SCAN+rVV10": {"clean_slab_over_the_whole_zone": {"highest_filled": -6.85, "lowest_empty": -2.74}, "free_adsorbate": {"highest_filled": -5.15}, "with_the_adsorbate_on_the_mesh": {"highest_filled": -5.79, "lowest_empty": -2.51, "shares_of_those_on_the_adsorbate": [0.93, 0.01]}}, "HSE06": {"clean_slab_over_the_whole_zone": {"highest_filled": -7.54, "lowest_empty": -2.34}, "free_adsorbate": {"highest_filled": -5.83}, "with_the_adsorbate_on_the_mesh": {"highest_filled": -6.41, "lowest_empty": -2.13, "shares_of_those_on_the_adsorbate": [0.93, 0.01]}}}, "runs_below": "They are those on the slab with its adsorbate, and any that ran out of memory. The references' had like inputs, and are left out with their warnings. The first steps were stopped after six on purpose, which the DFT code can call a failure.", "run_times": ["relaxations with a learned potential, and not DFT (133 atoms): 20 s on one shared H100.", "search for poses with the learned potential PET-MAD-S 1.6.0 and D3 (133 atoms): 1,207 s on 16 vCPUs (Intel Xeon).", "r²SCAN+rVV10 first steps from several poses in the DFT code, 3 runs (133 atoms): 327 to 642 s each on 8 vCPUs (AMD EPYC, Intel Xeon).", "r²SCAN+rVV10 relaxation, 4 runs (133 atoms): 176 to 458 s each on 8 vCPUs (AMD EPYC, Intel Xeon).", "r²SCAN+rVV10 single point, 3 runs (133 atoms): 240 to 568 s each on 8 vCPUs (AMD EPYC).", "rev-vdW-DF2 and RPBE single points (133 atoms): 61 s on 8 vCPUs (AMD EPYC).", "HSE06 single point (133 atoms): 23 s on one H200.", "ωB97M-V single point (133 atoms): 32 s on one H200."]}